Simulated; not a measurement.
{"formula": "Ti4GaC2S", "space_group": "P-6m2", "property": "relaxed structure and formation energy", "method": {"name": "r²SCAN", "program": "dft", "known_error": "On alloys and other crystals with few anions or none in our tests, it missed measured formation enthalpies by 0.05 eV per atom and volumes by 1.5% on average. Its competing phases and elements may have used any of our builds. Put on one zero, their energies agreed within 0.13 meV per atom in nine of ten, but about one magnetic run in fifty ended in another state."}, "notes": ["A learned potential took the relaxation's first steps, and DFT finished it. No distortion of lower symmetry was looked for, except any that an order of spins or orbitals brings, so the crystal may be unstable against one.", "The hull is built from a list of measured and predicted phases of these elements, in the same method. Most of those were relaxed by a learned potential and then loosely by DFT, which in a few left the potential's cell as it was.", "In our tests the cohesive energies of 22 transition metals missed by 0.4 eV per atom on average, and a compound carries its elements' errors in proportion.", "The states at the Fermi level are averaged over about 0.1 eV.", "A label such as Ti1 counts that element's sites, in the structure's order.", "Our list of phases has no other structure of this formula, so none was compared."], "values": {"formation_energy_eV_per_atom": -1.133, "energy_above_hull_meV_per_atom": 7, "cohesive_energy_eV_per_atom": 6.1, "band_gap_eV": 0.0, "states_at_fermi_level_per_eV_per_atom": 0.27, "unenhanced_sommerfeld_coefficient_mJ_per_K2_per_mol_of_atoms": 0.63, "density_g_per_cm3": 5.04, "volume_Å3_per_atom": 13.06, "magnetic_order": "none", "dimensions_of_bonding": 3, "is_polar": false, "nearest_neighbours_Å": {"Ti–C": 2.12, "Ti–S": 2.49, "Ti–Ga": 2.82}, "neighbours": {"Ti1": "3 C at 2.15 Å, 3 S at 2.49 Å and 10 Ti (3 at 2.90, 6 at 3.14 and 1 at 3.41 Å) [TiC₃S₃ octahedron, angles 78 to 94°]", "Ti2": "3 C at 2.12 Å, 3 Ga at 2.82 Å and 9 Ti (3 at 2.90 and 6 at 3.14 Å)", "Ga": "6 Ti at 2.82 Å and 6 Ga at 3.14 Å [anticuboctahedron]", "C": "6 Ti (3 at 2.12 and 3 at 2.15 Å)", "S": "6 Ti at 2.49 Å"}, "lowest_mixture_of_other_formulas": [{"formula": "Ti2GaC", "space_group": "P6_3/mmc", "share_of_atoms": 0.5, "formation_energy_eV_per_atom": -0.852, "structure_is_from": "the Materials Project"}, {"formula": "Ti2CS", "space_group": "P6_3/mmc", "share_of_atoms": 0.5, "formation_energy_eV_per_atom": -1.427, "structure_is_from": "the Materials Project"}], "energy_above_that_mixture_meV_per_atom": 7}, "structure": {"cell": {"a": 3.136, "c": 12.263}, "sites": [["Ti", "2g", 0, 0, 0.3609], ["Ti", "2h", "1/3", "2/3", 0.1766], ["Ga", "1a", 0, 0, 0], ["C", "2i", "2/3", "1/3", 0.2669], ["S", "1d", "1/3", "2/3", 0.5]], "relaxed_in": "r²SCAN", "before_relaxation": {"source": "a calculated one from the Open Quantum Materials Database", "space_group": "P-6m2", "cell": {"a": 3.14, "c": 12.32}, "sites": [["Ti", "2g", 0, 0, 0.361], ["Ti", "2h", "1/3", "2/3", 0.1768], ["Ga", "1a", 0, 0, 0], ["C", "2i", "2/3", "1/3", 0.2666], ["S", "1d", "1/3", "2/3", 0.5]]}}, "notes_on_the_results": {"notes": ["Through its 3 C and 3 S, Ti1 shares a face with 1 Ti, edges with 9 Ti, and corners with 9 Ti (Ti–C/S–Ti 137 to 179°). Through its 3 C, Ti2 shares edges with 3 Ti, and corners with 9 Ti (Ti–C–Ti 95 to 179°). That count leaves out Ga.", "The formation energy is relative to ω-Ti (lower in r²SCAN than its usual form), α-Ga, graphite and orthorhombic S₈.", "No lower state came from starting with parallel spins."]}, "run_times": {"relaxation_and_ground_state": ["The learned potential PET-MAD, first guess at the structure, which DFT may not use (8 atoms): 9 s on 4 vCPUs (AMD EPYC).", "r²SCAN single point, 5 runs (8 atoms): from 7 s (363 k-points, light settings) to 13 s (1,024 k-points) on 4 vCPUs (AMD EPYC), summing to 53 s.", "r²SCAN relaxation (8 atoms, 432 k-points, 6 steps): 15 s on 4 vCPUs (AMD EPYC).", "r²SCAN single point with band energies (8 atoms, 588 k-points, bands at 204 k-points): 22 s on 4 vCPUs (AMD EPYC).", "Together these used 6.6 vCPU-minutes."]}}